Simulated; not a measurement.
{"series": "Loss of Me from MMe2(OiPr) as a radical, in the gas", "what_changes": "the central atom, M", "about": "These values are gathered from the members' own records, and the series may have further members that aren't given here. A pair of members is compared in the methods that have both. The methods disagree on it if two put it in opposite orders, each by more than any stated margin, and it's otherwise too close to tell if one is within that margin. Signs are counted likewise. A percentage is null where the mean size is within the margin. Agreement between methods doesn't show that they're right.", "quantities": [{"quantity": "the reaction's enthalpy at 298 K, in kJ/mol", "methods_and_checks": ["Single points, in Gaussian bases, on PBE0-D3(BJ) structures, with shared vibrational and spin–orbit terms. CCSD(T) is in a triple-zeta basis, with MP2's correction to quadruple zeta. A member may never have been made. The check that follows covers only the members that are marked as within it. On 36 measured main-group bond enthalpies (nearly all to H, halogens or alkyls, and none of them to Ga or In), ωB97M-V is off by a mean of 10 kJ/mol (3.1%), and passes the marks that were set beforehand."], "members": [{"member": "BMe2(OiPr)", "ωB97M-V": 434.7, "PBE0-D3(BJ)": 414.7, "r²SCAN-D4": 394.3, "ωB97M(2)": 431.3, "CCSD(T)": 423.4}, {"member": "AlMe2(OiPr)", "ωB97M-V": 356.8, "PBE0-D3(BJ)": 331.9, "r²SCAN-D4": 319.2, "ωB97M(2)": 350.9, "CCSD(T)": 344.8}, {"member": "GaMe2(OiPr)", "ωB97M-V": 315.1, "PBE0-D3(BJ)": 303.6, "r²SCAN-D4": 287.3, "ωB97M(2)": 319.4, "CCSD(T)": 318.3}, {"member": "InMe2(OiPr)", "ωB97M-V": 263.9, "PBE0-D3(BJ)": 248.6, "r²SCAN-D4": 229.4, "ωB97M(2)": 264.1, "CCSD(T)": 259.7}], "agreement": {"margin": 4.0, "all methods": {"on_each_member's_sign": {"agree": 4, "disagree": 0}, "on_each_pair's_order": {"agree": 6, "disagree": 0}}, "PBE0-D3(BJ) against ωB97M-V": {"on_each_member's_sign": {"agree": 4, "disagree": 0}, "on_each_pair's_order": {"agree": 6, "disagree": 0}, "mean_difference": -17.9, "mean_absolute_difference_as_percent_of_the_mean_size": 5.2, "mean_absolute_difference_in_changes_between_members_as_percent_of_their_mean_size": 8.1}, "r²SCAN-D4 against ωB97M-V": {"on_each_member's_sign": {"agree": 4, "disagree": 0}, "on_each_pair's_order": {"agree": 6, "disagree": 0}, "mean_difference": -35.1, "mean_absolute_difference_as_percent_of_the_mean_size": 10.2, "mean_absolute_difference_in_changes_between_members_as_percent_of_their_mean_size": 7.4}, "ωB97M(2) against ωB97M-V": {"on_each_member's_sign": {"agree": 4, "disagree": 0}, "on_each_pair's_order": {"agree": 6, "disagree": 0}, "mean_difference": -1.2, "mean_absolute_difference_as_percent_of_the_mean_size": 1.0, "mean_absolute_difference_in_changes_between_members_as_percent_of_their_mean_size": 6.2}, "CCSD(T) against ωB97M-V": {"on_each_member's_sign": {"agree": 4, "disagree": 0}, "on_each_pair's_order": {"agree": 6, "disagree": 0}, "mean_difference": -6.08, "mean_absolute_difference_as_percent_of_the_mean_size": 2.2, "mean_absolute_difference_in_changes_between_members_as_percent_of_their_mean_size": 9.5}}}, {"quantity": "the length of the bond that breaks, in Å", "methods_and_checks": ["Relaxed in PBE0-D3(BJ), in the DFT code. On 33 measured gas-phase bond lengths, PBE0-D3(BJ) is off by a mean of 0.009 Å (0.5%), and passes the marks that were set beforehand."], "members": [{"member": "BMe2(OiPr)", "PBE0-D3(BJ)": 1.579}, {"member": "AlMe2(OiPr)", "PBE0-D3(BJ)": 1.952}, {"member": "GaMe2(OiPr)", "PBE0-D3(BJ)": 1.953}, {"member": "InMe2(OiPr)", "PBE0-D3(BJ)": 2.145}]}]}